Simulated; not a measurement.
{"formula": "V3GeC", "space_group": "Cmcm", "property": "phonon-limited electrical resistivity", "method": {"name": "Harmonic phonons and their coupling to the electrons by linear response in r²SCAN, without spin–orbit coupling, and then the Boltzmann equation, whose result our own script scales to the converged plasma energy", "program": "dft", "known_error": "In our tests it gave 0.35 to 1.6 times the measured resistivities of 37 compounds, and typically 0.85 times."}, "notes": ["The mesh of phonons stands for a supercell 12 Å wide. The electrons' smearing of 0.4 eV, with which the phonons were calculated, can hide a weak charge-density wave. For the sums over the Fermi surface, the phonons and their coupling were interpolated onto a much denser mesh.", "The resistivity that is given without an axis is the inverse of the conductivity's mean over directions, the mean free path is a mean too, and the plasma energy a root mean square.", "In our tests on 20 superconductors, λ in r²SCAN was typically 1.5 times the value inferred from experiment."], "caution": "Some of these results are doubtful; see the notes after them.", "values": {"resistivity_300K_microohm_cm": 52, "resistivity_by_axis_300K_microohm_cm": {"a": 86, "b": 69, "c": 31}, "resistivity_rise_300K_percent_per_K": 0.41, "resistivity_77K_microohm_cm": 5.2, "resistivity_of_8nm_wire_along_best_of_three_axes_300K_microohm_cm": 37, "current_weighted_mean_free_path_300K_nm": 3.1, "drude_lifetime_300K_fs": 9.9, "electronic_thermal_conductivity_by_wiedemann_franz_300K_W_per_m_K": 14, "plasma_energy_eV": 3.1, "plasma_energy_by_axis_eV": {"a": 2.3, "b": 2.7, "c": 4.0}, "root_mean_square_fermi_speed_1e6_m_per_s": 0.28, "states_of_both_spins_at_fermi_level_per_eV_per_atom": 0.54, "electron_phonon_coupling_lambda": 0.46, "transport_electron_phonon_coupling": 0.47, "phonon_energy_below_which_half_of_the_transport_coupling_lies_meV": 27, "phonon_energy_below_which_half_of_the_resistivity_at_77K_lies_meV": 19}, "structure": {"cell": {"a": 3.058, "b": 9.949, "c": 7.819}, "sites": [["V", "4c", 0, 0.0413, 0.25], ["V", "8f", 0, 0.3702, 0.0484], ["Ge", "4c", 0, 0.7438, 0.25], ["C", "4a", 0, 0, 0]], "relaxed_in": "r²SCAN", "starting_structure": "a calculated one from the Materials Project"}, "ground_state": {"method": "r²SCAN", "program": "dft", "energy_above_hull_meV_per_atom": 0, "magnetic_order": "none"}, "notes_on_the_results": {"notes": ["In μΩ cm, the resistivity is 1207 times the transport coupling, λ_tr, over the square of the plasma energy in eV, times 0.88 for how fully 300 K excites the phonons, and times 0.99 for the rest: the current favours the states that scatter least, and the bands change within kT of the Fermi level. The rise with temperature and the value at 77 K are by Ziman's formula, which at 77 K lay 10 to 80% above the full Boltzmann equation in our tests.", "The wire is a square one along c, the best of three directions at right angles, whose walls scatter every electron diffusely. Wires in other directions may differ: in our two tests on cubic metals, they gave up to 7% more in NiAl, and about twice as much in ReO₃.", "The mean free path isn't scaled to the converged plasma energy, and its convergence with the mesh for the Fermi surface wasn't checked. With an eighth of the points on the mesh for the Fermi surface, the resistivity comes out within 1%, and the wire's differs by under 1%. The full mesh's density of states is within 3% of the converged one. The phonons' own mesh wasn't refined. At q = (0, 0, 0.5), q = (0, 1, 0.5) and q = (0.5, 0.5, 0) in the reciprocal axes of the cell that is given, where a distortion would double the primitive cell, the phonons are merely interpolated, so an instability there could be missed."]}, "run_times": {"this_property": ["r²SCAN single point, 2 runs (10 atoms): 7 s (96 k-points) and 13 s (800 k-points) on 4 vCPUs.", "r²SCAN relaxation (10 atoms, 324 k-points, 2 steps): 9 s on 4 vCPUs (AMD EPYC 9R45).", "r²SCAN DFPT electron–phonon coupling with its ground state, Boltzmann resistivity and Eliashberg equations (10 atoms, 324 k-points, 12-point q-mesh, 6,144-point fine k- and q-mesh): 3.9 h on 60 vCPUs (Intel Xeon).", "Together these used 233 vCPU-hours."]}}